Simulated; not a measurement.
{"formula": "C14H10CuN6O4", "space_group": "Cc", "property": "Bader charges", "method": {"name": "r²SCAN+rVV10, with Bader's analysis of the density", "program": "our DFT code", "known_error": "In our tests on over 100 crystals, our DFT code's and VASP's mean charges of an element differed by 0.01 e in the median, and by about 0.3 e at most, in perchlorates, where our DFT code's match a calculation with all the electrons."}, "notes": ["Sites are numbered by element in the order of the structure's list, and are given only where an element's atoms differ by 0.05 e or more.", "A Bader charge is not an oxidation state: in a salt it's usually smaller, and in an alloy it also counts how the atoms share the space.", "Our own script averages the atoms' charges, and gives any maximum of the density on a bond between two like atoms of a non-metal or metalloid to those atoms.", "The remaining notes are on the crystal's structure and ground state.", "r²SCAN binds monovalent Cu in oxides too weakly against divalent Cu and the metal, by about 0.1 eV for each Cu atom in our test against measurement. So it makes Cu₂O unstable against CuO and Cu, though the real one is stable.", "Without a U, the gap in r²SCAN+rVV10 of a compound with moments on an open d shell can be several times too narrow.", "r²SCAN+rVV10 can choose the wrong magnetic order, or give one to a crystal that really has none."], "caution": "The crystal's structure or ground state is in some doubt; see the notes after the results.", "values": {"mean_charges_e": {"Cu": 1.24, "C": 0.36, "O": -1.23, "N": -0.53, "H": 0.18}, "charges_of_unlike_sites_e": {"C1": 0.0, "C2": 1.74, "C3": 0.01, "C4": -0.01, "C5": 0.41, "C6": -0.03, "C7": 0.4, "C8": 0.01, "C9": 0.02, "C10": 0.42, "C11": -0.02, "C12": 0.42, "C13": 1.73, "C14": -0.01, "N1": -0.7, "N2": -0.04, "N3": -0.85, "N4": -0.84, "N5": -0.04, "N6": -0.71, "H1": 0.08, "H2": 0.05, "H3": 0.1, "H4": 0.07, "H5": 0.57, "H6": 0.08, "H7": 0.11, "H8": 0.57, "H9": 0.12, "H10": 0.06}, "mean_basin_volumes_Å3": {"Cu": 9.4, "C": 10.3, "O": 15.7, "N": 12.5, "H": 5.5}}, "structure": {"cell": {"a": 14.122, "b": 12.109, "c": 9.25, "beta": 108.4}, "sites": [["Cu", "4a", 0, 0.1281, 0.0005], ["C", "4a", 0.0075, 0.3915, 0.2034], ["C", "4a", 0.0408, 0.039, 0.3153], ["C", "4a", 0.0783, 0.2495, 0.6878], ["C", "4a", 0.1207, 0.3016, 0.591], ["C", "4a", 0.1271, 0.2621, 0.844], ["C", "4a", 0.2081, 0.3661, 0.6452], ["C", "4a", 0.2152, 0.3247, 0.8972], ["C", "4a", 0.2572, 0.3791, 0.799], ["C", "4a", 0.32, 0.0075, 0.1062], ["C", "4a", 0.3326, 0.0954, 0.5463], ["C", "4a", 0.4031, 0.05, 0.2147], ["C", "4a", 0.4239, 0.1524, 0.5932], ["C", "4a", 0.4462, 0.4857, 0.2026], ["C", "4a", 0.4949, 0.0073, 0.7631], ["O", "4a", 0.0715, 0.0015, 0.4491], ["O", "4a", 0.0803, 0.1159, 0.2648], ["O", "4a", 0.4061, 0.4091, 0.2532], ["O", "4a", 0.4153, 0.4784, 0.5683], ["N", "4a", 0.1059, 0.2251, 0.9705], ["N", "4a", 0.1747, 0.2592, 0.0933], ["N", "4a", 0.2403, 0.3188, 0.0516], ["N", "4a", 0.2712, 0.1621, 0.439], ["N", "4a", 0.3181, 0.2529, 0.4193], ["N", "4a", 0.4099, 0.2485, 0.5111], ["H", "4a", 0.01, 0.2027, 0.645], ["H", "4a", 0.0573, 0.4701, 0.8497], ["H", "4a", 0.0781, 0.3481, 0.2378], ["H", "4a", 0.0852, 0.2933, 0.4694], ["H", "4a", 0.197, 0.1494, 0.3727], ["H", "4a", 0.238, 0.4057, 0.5638], ["H", "4a", 0.2489, 0.05, 0.0702], ["H", "4a", 0.3016, 0.3533, 0.1345], ["H", "4a", 0.3228, 0.4302, 0.8429], ["H", "4a", 0.3983, 0.1302, 0.2637]], "relaxed_in": "r²SCAN+rVV10", "starting_structure": "a measured one from the Crystallography Open Database"}, "ground_state": {"method": "r²SCAN+rVV10", "program": "our DFT code", "energy_above_hull_meV_per_atom": 262, "magnetic_order": "ferromagnetic", "kind_of_order_is_decided_in_this_method": false}, "notes_on_the_results": {"notes": ["The basins leave out 7% of the cell, where the density is under 0.001 electrons per bohr³.", "The remaining notes are on the crystal's structure and ground state.", "The magnetic order is undecided, since the lowest states are too close to rank with confidence."]}, "run_times": {"this_property": ["Our DFT code, r²SCAN+rVV10 single point with Bader charges (70 atoms, 48 k-points, spin-polarised): 2.7 min on 16 vCPUs (AMD EPYC)."]}}